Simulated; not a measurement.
{"material": "amorphous As₃₁Ge₂₅Se₄₄", "nominal_atomic_percent": {"As": 31.0, "Ge": 25.0, "Se": 44.0}, "how_its_cells_were_made": "A learned potential (a NEP) cooled 6 melts of about 100 atoms (starting temperature 1200 K) at 0.7 K/ps, under 0.3 GPa, and another, PET-MAD, annealed them. VASP, in r²SCAN+rVV10 without spin, then relaxed each glass's atoms and volume at 0 K. The melts were cooled under a load, which was chosen to bring six trial glasses near their measured densities. So fast a quench leaves more disorder than a real glass has, and the composition may really crystallise or unmix.", "cell": "Number 6 of 6. One cell's values scatter about the glass's.", "atoms_in_the_cell": {"As": 32, "Ge": 26, "Se": 45}, "structure": {"method": "A learned potential's quench, last relaxed in r²SCAN+rVV10 by our DFT code.", "cubic_cell_side_angstrom": 14.076, "positions_angstrom": {"As": [[6.45, 8.52, 9.99], [6.1, 11.84, 8.78], [4.72, 10.23, 10.09], [9.76, 2.34, 11.59], [4.58, 2.28, 5.72], [10.01, 4.05, 7.79], [8.35, 0.79, 6.75], [7.78, 13.14, 3.5], [12.7, 5.62, 5.09], [6.45, 10.91, 6.4], [2.78, 12.98, 4.75], [3.62, 13.8, 10.47], [6.25, 3.67, 4.55], [12.09, 7.97, 1.91], [11.62, 2.54, 6.61], [12.33, 6.19, 9.02], [4.4, 2.07, 10.03], [8.47, 0.37, 10.54], [1.03, 5.16, 5.52], [2.47, 5.9, 3.55], [9.72, 13.84, 8.53], [9.81, 2.53, 3.5], [12.39, 4.44, 2.95], [13.04, 4.36, 10.53], [10.35, 0.93, 5.29], [7.77, 10.65, 10.23], [5.19, 13.06, 12.22], [7.76, 3.01, 7.55], [3.42, 11.39, 12.93], [11.95, 0.94, 8.45], [13.74, 6.14, 1.62], [9.97, 6.51, 9.8]], "Ge": [[2.77, 2.42, 4.05], [13.02, 9.58, 7.09], [6.99, 2.17, 9.79], [11.18, 2.9, 9.66], [12.5, 12.54, 13.21], [2.84, 9.54, 8.7], [9.31, 9.99, 8.44], [7.82, 1.42, 2.58], [11.91, 13.41, 1.49], [1.49, 12.11, 7.48], [4.13, 2.53, 12.43], [10.69, 1.48, 1.37], [9.11, 11.52, 0.55], [7.26, 7.38, 3.9], [4.54, 5.45, 4.94], [1.82, 9.51, 2.76], [6.59, 9.14, 1.4], [4.6, 6.09, 11.89], [12.04, 9.37, 10.97], [2.43, 5.8, 9.66], [4.3, 10.08, 0.83], [0.39, 12.44, 4.1], [10.6, 6.02, 2.38], [12.79, 7.9, 4.22], [11.22, 4.51, 13.1], [1.67, 0.22, 12.11]], "Se": [[9.17, 6.07, 4.36], [8.59, 1.23, 0.33], [9.3, 7.73, 7.8], [3.8, 10.77, 3.11], [7.61, 9.69, 3.48], [10.09, 8.16, 11.52], [2.54, 8.37, 0.81], [0.72, 2.81, 5.18], [0.97, 4.0, 9.07], [1.17, 11.11, 9.59], [8.85, 11.14, 6.39], [4.8, 5.3, 9.68], [5.91, 12.93, 5.0], [11.35, 9.38, 5.32], [1.77, 2.49, 12.81], [5.04, 4.45, 13.51], [5.12, 0.8, 13.77], [13.29, 10.28, 12.78], [11.53, 10.83, 9.02], [6.19, 7.8, 12.32], [13.26, 5.86, 13.4], [2.32, 6.82, 11.81], [3.12, 10.6, 6.58], [13.42, 12.03, 6.34], [14.05, 10.93, 2.33], [7.86, 3.8, 11.33], [13.63, 7.88, 10.11], [8.44, 9.35, 13.97], [1.04, 8.49, 4.76], [10.64, 11.58, 2.36], [9.41, 5.33, 0.48], [2.2, 7.4, 7.88], [3.88, 4.23, 6.93], [2.16, 0.19, 6.84], [13.41, 13.96, 11.46], [6.19, 6.8, 1.85], [6.96, 12.35, 1.33], [13.33, 0.23, 3.19], [10.13, 12.4, 12.62], [5.8, 7.31, 5.77], [3.02, 0.36, 2.89], [5.94, 2.81, 2.35], [12.35, 2.66, 0.23], [1.88, 12.85, 14.02], [2.74, 3.92, 2.23]]}}, "density": {"method": "The volume that VASP's r²SCAN+rVV10 gave after the learned potential's quench.", "known_error": "It was about 4% under the measured density in 32 chalcogenide glasses and films.", "g_per_cm3": 4.67}, "thermal_conductivity": {"method": "Calculated by the harmonic theory of Allen and Feldman, in r²SCAN+rVV10 without spin, by our plane-wave PAW DFT code. That relaxed the cell's atoms again at its volume, to 0.003 eV/Å, and found its force constants by perturbation theory, at 300 eV and Γ. They were interpolated to 4×4×4 wavevectors, with the long-ranged forces of the Born charges. A mode's diffusivity sums its couplings to the others by the heat flux, and we gave that sum's delta function a Gaussian's standard deviation of 0.44 meV, which is four spacings of the lower half of the modes. The modes have Bose–Einstein statistics, and the structure is frozen at every temperature. Anharmonicity, the long free paths of sound waves, any electrons' heat and a film's interfaces are left out.", "known_error": "It usually reads low, and it failed its check on changes. For about 35 chalcogenide glasses and films at room temperature, it gave a median of about 0.75 of the measured value, and 0.6 to 1.15 for eight in ten. Most bulk selenides read about 0.7, as did Ge₂Sb₂Te₅, the best-measured film, while one laboratory's films and two Te-rich glasses mostly read high. It followed the changes among bulk Ge–Ga–Se glasses, but among like tellurides it did worse than assuming none. Other temperatures are unchecked, and many such glasses soften or crystallise below 600 K.", "at_300_k_w_per_m_k": 0.166, "along_x_y_and_z_at_300_k_w_per_m_k": [0.189, 0.171, 0.139], "by_temperature_w_per_m_k": {"100 K": 0.148, "150 K": 0.158, "200 K": 0.163, "250 K": 0.165, "300 K": 0.166, "400 K": 0.168, "500 K": 0.168, "600 K": 0.169}}, "dielectric_response": {"method": "Perturbation theory in r²SCAN+rVV10 by our DFT code, on one shifted k-point, with the ions' part from the harmonic modes at Γ. One soft mode can dominate that part in a cell.", "known_error": "These weren't checked against measurements, and defect levels in a quenched cell's gap can inflate them. In 99 chalcogenide cells the electronic constant was a median 6% above that of a method in VASP, and the static one 9%.", "electronic_dielectric_constant": 9.61, "static_dielectric_constant": 12.9, "mean_born_charges_e": {"As": 0.31, "Ge": 2.19, "Se": -1.49}}, "run_times": ["r²SCAN+rVV10 relaxation, perturbation theory with a field and Allen–Feldman sums in our DFT code (103 atoms): 1,103 s on 16 vCPUs (AMD EPYC)."]}